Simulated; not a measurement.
{"formula": "Na2ZrSb2Se6", "space_group": "C2/m", "property": "Bader charges", "method": {"name": "r²SCAN+rVV10, with Bader's analysis of the density", "program": "our DFT code", "known_error": "In our tests on over 100 crystals, our DFT code's and VASP's mean charges of an element differed by 0.01 e in the median, and by about 0.3 e at most, in perchlorates, where our DFT code's match a calculation with all the electrons."}, "notes": ["A Bader charge is not an oxidation state: in a salt it's usually smaller, and in an alloy it also counts how the atoms share the space.", "Our own script averages the atoms' charges, and gives any maximum of the density on a bond between two like atoms of a non-metal or metalloid to those atoms.", "The values leave out spin–orbit coupling.", "The remaining notes are on the crystal's structure and ground state.", "The gap in r²SCAN+rVV10 is typically 20 to 30% too narrow, by our tests."], "structure": {"cell": {"a": 7.031, "b": 12.043, "c": 7.277, "beta": 109.63}, "sites": [["Na", "4g", 0, 0.1719, 0], ["Zr", "2c", 0, 0, 0.5], ["Sb", "4h", 0, 0.3307, 0.5], ["Se", "4i", 0.2352, 0, 0.2736], ["Se", "8j", 0.2394, 0.1595, 0.728]], "relaxed_in": "r²SCAN+rVV10", "starting_structure": "a calculated one from the Alexandria database"}, "values": {"mean_charges_e": {"Na": 0.86, "Zr": 2.04, "Sb": 1.09, "Se": -0.99}, "mean_basin_volumes_Å3": {"Na": 9.6, "Zr": 13.8, "Sb": 21.4, "Se": 35.5}}, "ground_state": {"method": "r²SCAN+rVV10", "program": "our DFT code", "energy_above_hull_meV_per_atom": 10, "magnetic_order": "none"}, "run_times": {"this_property": ["Our DFT code, r²SCAN+rVV10 single point with Bader charges (11 atoms, 135 k-points): 20 s on 16 vCPUs (Intel Xeon)."]}}